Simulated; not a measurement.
{"formula": "Sr2Pt4InAs3", "space_group": "P-4m2", "property": "optical response and colour of a metal", "method": {"name": "r²SCAN", "program": "dft", "known_error": "In our tests on 21 metals, its reflectance near 633 nm missed the measured one by 4 percentage points in the median, but by 19 to 28 in copper, TiN and AuAl₂, and in an earlier test by 38 in VN."}, "notes": ["The spectrum is that of independent particles, without local fields or spin–orbit coupling. The free electrons' damping isn't calculated, but taken as 0.1 eV. The transitions between bands are smeared by 0.1 eV, and their lifetimes, which would smooth peaks and dips, are left out.", "A reflectance is a flat surface's at normal incidence, and the colour is that of its mirror reflection in daylight. They and ε are means over polarisations. The film is free-standing and has that mean ε, and the sunlight is AM1.5G. The sphere is far smaller than the wavelength, and a value for a range is a mean over photon energy. The dip is the lowest clear local minimum from 390 to 750 nm, and its place is only rough.", "The lowest plasmon is taken as the first energy at which ε₁ rises through zero with an ε₂ under 2, or under 5 if that zero is sharp. The strongest peak of energy loss can lie far higher. Over 8 eV ε₁ often grazes zero, so the plasmon can be many eV wide, and another zero could have counted. Its energy hasn't been tested against measurement."], "structure": {"cell": {"a": 4.451, "c": 10.433}, "sites": [["Sr", "2g", 0, 0.5, 0.2406], ["Pt", "1a", 0, 0, 0], ["Pt", "1b", 0.5, 0.5, 0], ["Pt", "2g", 0, 0.5, 0.64], ["In", "1c", 0.5, 0.5, 0.5], ["As", "1d", 0, 0, 0.5], ["As", "2g", 0, 0.5, 0.8768]], "relaxed_in": "r²SCAN", "starting_structure": "a calculated one from the Alexandria database"}, "values": {"unscreened_plasma_energy_of_free_electrons_eV": 4.17, "least_unscreened_plasma_energy_over_polarisations_eV": 3.06, "polarisation_of_plasmon_and_onset": "across c", "lowest_plasmon_eV": 13.71, "interband_onset_eV": null, "reflectance_percent": {"450 nm": 36, "550 nm": 48, "633 nm": 51, "650 nm": 51}, "permittivity_at_633_nm": {"ε1": -2.7, "ε2": 13}, "dip_in_reflectance": {"wavelength_nm": 420, "reflectance_percent": 32}, "interband_ε2": {"0.5 eV": 55, "0.75 eV": 44, "1 eV": 25, "1.25 eV": 19, "1.5 eV": 16, "2 eV": 13, "3 eV": 7.3, "5 eV": 6.2}, "plasmonic_quality_−ε1/ε2_at_633_nm": 0.21, "colour_CIELAB": {"L*": 75, "a*": -2, "b*": 13, "C*": 13}, "sunlight_absorbed_by_an_opaque_piece_percent": 44, "daylight_through_a_10_nm_film_percent": 39, "width_of_hyperbolic_range_eV": 0.0, "absorption_of_a_small_sphere_in_water_um2_per_um3": {"400 to 700 nm": 24, "700 to 1350 nm": 7.4}, "mean_interband_ε2_from_800_to_2500_nm": 30}, "ground_state": {"method": "r²SCAN", "program": "dft", "energy_above_hull_meV_per_atom": 131, "magnetic_order": "none"}, "notes_on_the_results": {"notes": ["The free electrons' plasma energy is 4.17 eV (4.6 across c and 3.1 along c). The plasmon is given for light polarised across c, where the crystal conducts best. That polarisation's ε₁ first rises through zero at 2.22 eV, but with an ε₂ of 9.5 that is too damped to count as a plasmon. The lowest zero that is sharp, or has little loss, is the plasmon at 13.71 eV.", "Up to 8 eV, the mean ε₂ of the transitions between bands has local peaks of 8.7 at 3.4 eV and 7.6 at 5.4 eV. For light polarised across c, the ε₂ of the transitions between bands is already over 1 at 0.3 eV, the lowest energy that is looked at, so no onset is given. A clear window, in which it stays under 1 just above the plasmon, is looked for only where the plasmon lies under 5 eV.", "At 633 nm, depending on the polarisation, it reflects 48% across c and 56% along c, a contrast of 7 points by the unrounded values.", "Between 0.5 and 5 eV, a small sphere of it in water absorbs with its most prominent peak at 2.59 eV, where its cross-section for each volume is 33 μm² per μm³ and ε is −2.0 + 4.9i for the polarisation that absorbs most. By 5 eV that cross-section has risen further, to 45. The sphere's plasmon needs ε₁ near −3.5 and a small ε₂.", "From 5.84 eV to 6.41 eV, ε₁ is negative for one polarisation and positive for another, and that is the widest of several such stretches. But to count as hyperbolic it has to be larger in size than ε₂ in both, and no such range is 0.05 eV wide. Within that stretch it comes nearest at 6.04 eV, where ε is 1.3 + 6.7i across c and −0.19 + 6.7i along c."]}, "run_times": {"this_property": ["r²SCAN single point with independent-particle optics (10 atoms, 294 k-points, 147-point k-mesh for the optics, 168 bands, k·p interpolation between the k-points): 2.3 min on 4 vCPUs (Intel Xeon)."]}}